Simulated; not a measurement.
{"formula": "B6P", "space_group": "R-3m", "property": "the gap's shift by zero-point motion and by warming, and its slope", "method": {"name": "the gap with temperature, starting from the crystal as relaxed in r²SCAN", "program": "VASP 6.6.1; our DFT code; the learned potential PET-OMAD; the learned potential PET-MAD", "settings": {"functional": "r2SCAN"}, "run_in": "r²SCAN", "by_quantity": ["band gap: r²SCAN's gap plus its shift to 300 K, by r²SCAN's harmonic phonons, and in part a learned potential's expansion of a structure that it relaxed and DFT didn't", "slope of the gap with temperature, zero-point shift of the gap: r²SCAN's harmonic phonons, and in part a learned potential's expansion of a structure that it relaxed and DFT didn't"], "in_general": "Second-order perturbation theory (Allen, Heine and Cardona, non-adiabatic) shifts the ground state's band edges by PBEsol's or r²SCAN's harmonic phonons, corrected for long polar waves. Thermal expansion comes from a learned potential, which relaxes the crystal itself, and its effect from the ground state's method. Anharmonicity, spin–orbit coupling and excitons are omitted. PBE's zero-point shifts mostly lie within 25% of measured ones (Miglio and others, 2020), and slopes are usually too gentle. A run that names no functional takes r²SCAN where the tool allows that for the crystal, and otherwise PBEsol. In our tests on 15 crystals, r²SCAN's zero-point shifts were 40% over measured ones at the median. PBEsol's shifts are ABINIT's or Quantum ESPRESSO 7.5's, with our own pseudopotentials. r²SCAN's are VASP's, from displaced supercells. Our scripts join the sums and work out α, the expansion, supercells' force constants and, outside ABINIT, the longest waves."}, "structure": {"cell": {"a": 5.98, "c": 11.829}, "sites": [["B", "18h", 0.1046, 0.8954, 0.3826], ["B", "18h", 0.1555, 0.8445, 0.5284], ["P", "6c", 0, 0, 0.0949]], "relaxed_in": "r²SCAN", "starting_structure": "a calculated one from the Materials Project"}, "values": {"zero-point_shift_of_the_gap_with_r²SCAN's_phonons_in_meV": -174, "shift_of_the_gap_at_300_K_from_the_static_crystal's_with_r²SCAN's_phonons_in_meV": -198, "change_of_the_gap_with_temperature_near_300_K_with_r²SCAN's_phonons_in_meV/K": -0.203, "change_of_the_gap_with_temperature_near_300_K_at_a_fixed_lattice_with_r²SCAN's_phonons_in_meV/K": -0.187, "zero-point_shift_of_the_gap_at_a_fixed_lattice_with_r²SCAN's_phonons_in_meV": -156, "shift_of_the_gap_at_300_K_at_a_fixed_lattice_with_r²SCAN's_phonons_in_meV": -178, "band_gap_at_300_K_with_r²SCAN's_phonons_in_eV": 2.48, "Fröhlich_coupling_α_of_the_more_strongly_coupled_carrier_with_r²SCAN's_phonons": 0.1}, "notes_on_the_results": {"notes": ["The gap with temperature, by the non-adiabatic theory of Allen, Heine and Cardona in VASP, with r²SCAN's electrons and harmonic phonons in the ground state's own cell. Between the ground state's band edges this calculation has a gap of 2.68 eV.", "At a fixed lattice, zero-point motion moves the valence edge (at the zone-boundary point k = (0, 0, 1.5)) by +79 meV and the conduction edge (at the zone-boundary point k = (0.5, 0, 0.5)) by −77, and so the gap by −156. At 300 K these are +89, −89 and −178 meV.", "For comparison, the long-range field of polar phonons alone would bind a hole by 3 meV (α = 0.054, with ⟨√m⟩² = 0.63 electron masses), and an electron by 3 meV (α = 0.046, with ⟨√m⟩² = 0.42 electron masses). That is Fröhlich's αħω, with ε∞ = 7.3, ε₀ = 7.6 and a mean polar phonon of 63 meV. The Born charges and ε∞ are by perturbation theory in our DFT code, with r²SCAN.", "The phonons' mean energy is 85 meV. The atoms' root mean square displacements along one axis at 0 and 300 K are, in pm: B 5.0 and 5.6; P 3.8 and 4.9.", "The thermal expansion is by the quasi-harmonic approximation to first order, in the learned potential PET-OMAD, on a structure that the potential relaxed and DFT didn't. Put on the ground state's own cell, it changes the volume by +1.31% at 0 K and +1.42% at 300 K, by which temperature it has changed a by +0.45% and c by +0.51%. In r²SCAN that moves the gap by −18 and −20 meV, with a slope of −0.015 meV/K near 300 K. A second learned potential, PET-MAD, gives its own expansion, likewise of a structure that it relaxed, by which the gap in r²SCAN moves by −9 and −9 meV, with a slope of −0.007 meV/K. Such potentials' expansions are typically 10 to 20% off measurement, and they often err on which axis expands more.", "In all, the gap lies −174 meV from the static crystal's at 0 K, and −198 meV at 300 K. Near 300 K it changes by −0.203 meV/K: −0.187 by vibrations and −0.015 by expansion. With r²SCAN's static gap of 2.67 eV, that leaves 2.48 eV at 300 K.", "The phonons were calculated in one supercell, of 126 atoms and with one wave vector for its electrons, and interpolated to a mesh of 16×16×16, with a correction for longer polar waves. Halving that mesh moves the shifts at 0 and 300 K by 2 and 1 meV, and the slope by 0.01 meV/K. Another valley lies close to the valence edge, and may shift differently."], "on_the_method": {"caveats": ["A second learned potential, PET-MAD, gives its own expansion, likewise of a structure that it relaxed, by which the gap in r²SCAN moves by −9 and −9 meV, with a slope of −0.007 meV/K. Such potentials' expansions are typically 10 to 20% off measurement, and they often err on which axis expands more."]}}, "run_times": {"this_calculation": ["Our DFT code, r²SCAN single point, 8 runs (14 atoms): from 4 s (5×5×5 k-mesh) to 4 s (7×7×7 k-mesh) on 4 vCPUs (AMD EPYC), summing to 32 s.", "Our DFT code, r²SCAN DFPT permittivity and Born charges with their ground state (14 atoms, 5×5×5 k-mesh, further k-points of its own for the field's response): 12 s on 16 vCPUs (Intel Xeon).", "The learned potential PET-OMAD, relaxation, and quasi-harmonic phonons in supercells (14-atom unit cell): 1.9 min on 4 vCPUs (AMD EPYC).", "Our DFT code, r²SCAN single point with band energies, 9 runs (14 atoms, 80 k-points): from 3 s (bands at 44 k-points) to 6 s (bands at 1 k-point) on 4 vCPUs (AMD EPYC), summing to 37 s.", "The learned potential PET-MAD, relaxation, and quasi-harmonic phonons in supercells (14-atom unit cell): 2.4 min on 4 vCPUs (AMD EPYC)."]}}